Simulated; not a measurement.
{"formula": "SmFeO3", "space_group": "Pnma", "property": "relaxed structure and ground state", "method": {"name": "PBE0", "program": "our DFT code", "in_general": "The crystal is relaxed with density functional theory in our DFT code, a plane-wave PAW code, using PBE0, a hybrid functional with a quarter of exact exchange, with spin. DFT starts from a learned potential's guess (PET-MAD or PET-OMat) where that lies near the starting structure, and from the starting structure too where the guess goes far. A few collinear magnetic orders are tried wherever a moment survives, and the relaxation keeps the starting symmetry unless such an order lowers it. All this is at 0 K, for perfectly ordered crystals, without zero-point energy, spin–orbit coupling, a Hubbard U or long-range dispersion forces. Here r²SCAN relaxes each crystal first and searches its magnetic orders. PBE0 then relaxes it again on a coarser k-mesh, and its energy is corrected to the usual mesh by the change that r²SCAN shows between the two. In HSE06, where we tested it, that leaves an error of about 2 meV per atom in an insulator, and up to 20 in a metal. Where both functionals give a crystal no moments and a gap of over 0.15 eV, and r²SCAN shows that the coarser mesh displaces its structure, that is corrected in the same way.", "caveats": ["Sm's empty 4f level may really lie below the conduction band, and narrow the gap.", "Holding 4f in the core can leave false steps in formation energy against La and Lu, which keep it in the valence. We haven't measured them in PBE0. A frozen 4f shell overstates the lanthanides' contraction. In our r²SCAN tests against measured cells, insulators' volumes were typically 2% too large with Pr or Nd and 1 to 2% too small with Dy to Tm, against 0.5% too large with Y, La or Lu.", "Our PAW files hold the 4f electrons of Sm in the core, as those of a trivalent ion, so its 4f moments and levels are left out unless a method treats that shell by name."]}, "notes": ["Sm is calculated as trivalent, with its 4f electrons held in the core, so their moment and levels are left out. Its PAW file is pslibrary's, regenerated by Quantum ESPRESSO 7.5's atomic code with an added f projector that was set by agreement with VASP."], "values": {"volume_Å3_per_atom": 11.61, "density_g_per_cm3": 7.27, "band_gap_eV": 4.38, "least_direct_gap_eV": 4.38, "magnetic_order_without_4f_moments": "antiferromagnetic", "net_spin_moment_without_4f_moments_μB_per_formula_unit": 0.0, "largest_atomic_spin_moment_without_4f_moments_μB": 3.98}, "structure": {"cell": {"a": 5.617, "b": 7.693, "c": 5.373}, "sites": [["Sm", "4c", 0.0613, 0.25, 0.5157], ["Fe", "4a", 0, 0, 0], ["O", "4c", 0.4694, 0.25, 0.4028], ["O", "8d", 0.201, 0.551, 0.2997]], "relaxed_in": "PBE0", "starting_structure": "a measured one from the Crystallography Open Database", "before_relaxation": {"space_group": "Pnma", "cell": {"a": 5.592, "b": 7.706, "c": 5.398}, "sites": [["Sm", "4c", 0.0555, 0.25, 0.5147], ["Fe", "4a", 0, 0, 0], ["O", "4c", 0.474, 0.25, 0.408], ["O", "8d", 0.199, 0.545, 0.303]]}}, "measured": ["Measured at an unlisted temperature: a = 5.592 Å, b = 7.706 Å and c = 5.398 Å (Sangaletti et al., Journal of the European Ceramic Society 21, 719, 2001; COD 1526441). The relaxed volume is 0.2% smaller. In the measured cell, the relaxed fractional coordinates put every atom within 0.06 Å of its measured place."], "notes_on_the_results": {"notes": ["Relaxed SmFeO₃: space group Pnma, 20 atoms in the primitive cell, 11.61 Å³ per atom, 7.27 g/cm³", "Neighbours: Sm has 8 O at 2.31 to 2.71 Å [1 more O at 3.17 Å]. Fe has 6 O (2 at 2.00, 2 at 2.01 and 2 at 2.03 Å) [FeO₆ octahedron]. O1 has 2 Fe at 2.00 Å (148° apart) and 2 Sm at 2.31 and 2.37 Å. O2 has 2 Fe at 2.01 and 2.03 Å (148° apart) and 3 Sm (1 at 2.34, 1 at 2.54 and 1 at 2.71 Å). The shortest Sm–Fe distance is 3.13 Å, Sm–Sm 3.77 Å and Fe–Fe 3.85 Å.", "Formation energy: −2.747 eV per atom, from rhombohedral Sm (space group R-3m), ferromagnetic bcc Fe (space group Im-3m) and O₂ molecules.", "Holding 4f in the core can leave false steps in formation energy against La and Lu, which keep it in the valence. We haven't measured them in PBE0. A frozen 4f shell overstates the lanthanides' contraction. In our r²SCAN tests against measured cells, insulators' volumes were typically 2% too large with Pr or Nd and 1 to 2% too small with Dy to Tm, against 0.5% too large with Y, La or Lu. Sm's empty 4f level may really lie below the conduction band, and narrow the gap.", "Magnetism: antiferromagnetic, with no net moment. Spins are opposed in all of the Fe–Fe pairs at 3.85 Å and in all at 3.89 Å. The spins form alternating (110) layers, 2.3 Å apart. The pairs that O bridges at over 140° are Fe–O–Fe at 3.85 Å (148°) and 3.89 Å (148°), all opposed. The moments within atomic spheres, whose radii are about 0.4 of each atom's shortest bond and so grow with it, are Fe ±3.98 μB. Sm's 4f moment is left out, since its 4f electrons are held in the core. r²SCAN searched the magnetic orders from 18 collinear starts, and its best with opposed spins was then relaxed in PBE0, as were parallel spins. In PBE0 it lies 198 meV per Fe below them. In r²SCAN itself, the best order with opposed spins lies 290 meV per Fe below parallel spins.", "r²SCAN had relaxed the crystal to 11.61 Å³ per atom.", "Band gap (PBE0): 4.38 eV, direct, at the zone-boundary point k = (0, 0.5, 0.5). On this structure r²SCAN's gap is 1.67 eV, and direct. Here k is in the reciprocal axes of the conventional cell."]}, "run_times": {"this_calculation": ["Our DFT code, r²SCAN single point, 23 runs: from 10 s (20 atoms, 72 k-points, light settings) to 4.1 min (40 atoms, 36 k-points, spin-polarised, light settings) on 4 vCPUs, summing to 24 min.", "Our DFT code, r²SCAN single point, 5 runs (spin-polarised): from 7 s (20 atoms, 72 k-points, light settings) to 26 s (40 atoms, 32 k-points, light settings) on 16 vCPUs, summing to 80 s.", "Our DFT code, r²SCAN relaxation (20 atoms, 90 k-points, spin-polarised, 5 steps): 4 s on one H100 GPU.", "Our DFT code, r²SCAN relaxation (20 atoms, 36 k-points, spin-polarised, 6 steps): 35 s on 4 vCPUs (Intel Xeon Platinum 8259CL).", "Our DFT code, PBE0 single point, 4 runs (20 atoms, 24 k-points, spin-polarised): 1.8 to 3.4 min each on 16 vCPUs (AMD EPYC), summing to 10 min.", "Our DFT code, PBEsol+U single point, 2 runs (20 atoms, 18 k-points, spin-polarised): 11 s each on 4 vCPUs (AMD EPYC).", "Our DFT code, PBE0 relaxation, 2 runs (20 atoms, 24 k-points, spin-polarised, 5 steps): 7.5 to 9.2 min each on 16 vCPUs.", "Our DFT code, r²SCAN single point with band energies, 2 runs (20 atoms, 180 k-points, spin-polarised): 33 s (bands at 102 k-points) and 38 s (bands at 20 k-points) on 16 vCPUs (Intel Xeon).", "Our DFT code, PBE0 single point with band energies (20 atoms, 32 k-points, bands at 1 k-point, spin-polarised): 3.0 min on 16 vCPUs (AMD EPYC).", "Together these used 10 vCPU-hours and 4 s of an H100."]}}